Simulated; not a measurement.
{"formula": "C11H9N3O2", "space_group": "P2_1", "property": "orbital make-up of the electronic states", "method": {"name": "r²SCAN+rVV10, with Löwdin's projections of the states", "program": "our DFT code", "known_error": "In our tests on 61 crystals, our DFT code and VASP agreed within 0.05 eV on a centre and 1 point on a share nine times in ten, but another choice of orbitals often changes a share by 10 to 60% of itself, and typically moves a centre by 0.1 eV, or by 0.3 for an early metal's d and 0.7 for a metal's p."}, "notes": ["Our DFT code projects the states on free atoms' orbitals, made orthogonal by Löwdin's method, and our own script averages over energy, so counts and shares are approximate.", "A shell's centre is the mean energy of the middle 80% of its filled states, over all its element's atoms, and its marks are the means around their 10% and 90% points. Its count includes its share of the bonds, so a formally empty shell has one too.", "Energies are from the valence-band top, and states are counted down to −12 eV. A shell may have gaps between its marks, so its centre is a mean and needn't be a level. Weight in a distant band can pull a mark far out, and the centre too.", "The shares of the highest filled and the lowest empty state are means over any states that are degenerate with them. Those within 0.3 eV can differ, since a flatter band nearby can outweigh that state.", "The rest of the states lies in shells that aren't named, such as most elements' outer s, or in no orbital, as between the atoms."], "caution": "Some of these results are doubtful; see the notes after them.", "values": {"filled_shells": {"C 2p": {"electrons_per_atom": 2.6, "centre_eV": -5.17, "lower_mark_eV": -9.7, "upper_mark_eV": -1.3}, "H 1s": {"electrons_per_atom": 0.6, "centre_eV": -6.62, "lower_mark_eV": -10.5, "upper_mark_eV": -3.4}, "O 2p": {"electrons_per_atom": 4.6, "centre_eV": -3.66, "lower_mark_eV": -7.2, "upper_mark_eV": -1.0}, "N 2p": {"electrons_per_atom": 3.6, "centre_eV": -5.84, "lower_mark_eV": -10.8, "upper_mark_eV": -1.3}}, "shares_within_0.3_eV_of_the_valence_band_top_percent": {"C 2p": 70, "N 2p": 20, "O 2p": 9, "the rest": 1}, "shares_within_0.3_eV_of_the_conduction_band_bottom_percent": {"C 2p": 46, "N 2p": 34, "O 2p": 17, "the rest": 3}, "shares_of_the_highest_filled_state_percent": {"C 2p": 63, "N 2p": 26, "O 2p": 9, "the rest": 1}, "shares_of_the_lowest_empty_state_percent": {"C 2p": 47, "N 2p": 31, "O 2p": 19, "the rest": 3}}, "structure": {"cell": {"a": 6.341, "b": 3.744, "c": 19.506, "beta": 93.17}, "sites": [["C", "2a", 0.005, 0, 0.2404], ["C", "2a", 0.0623, 0.9171, 0.1166], ["C", "2a", 0.0876, 0.1569, 0.3062], ["C", "2a", 0.1346, 0.0448, 0.1812], ["C", "2a", 0.1887, 0.943, 0.0612], ["C", "2a", 0.2893, 0.3316, 0.3102], ["C", "2a", 0.3096, 0.505, 0.5748], ["C", "2a", 0.3359, 0.2061, 0.1897], ["C", "2a", 0.3902, 0.0935, 0.0702], ["C", "2a", 0.4083, 0.3504, 0.2551], ["C", "2a", 0.4629, 0.2243, 0.1334], ["H", "2a", 0.093, 0.2953, 0.8885], ["H", "2a", 0.0828, 0.8151, 0.5284], ["H", "2a", 0.1331, 0.8417, 0.0113], ["H", "2a", 0.2651, 0.3819, 0.6785], ["H", "2a", 0.3088, 0.7418, 0.4826], ["H", "2a", 0.3418, 0.4468, 0.3591], ["H", "2a", 0.3816, 0.8445, 0.8595], ["H", "2a", 0.4907, 0.1074, 0.0271], ["H", "2a", 0.4391, 0.9807, 0.742], ["O", "2a", 0.1654, 0.3347, 0.7641], ["O", "2a", 0.483, 0.3583, 0.5761], ["N", "2a", 0.0128, 0.6525, 0.6365], ["N", "2a", 0.1983, 0.4969, 0.6348], ["N", "2a", 0.2123, 0.6661, 0.5202]], "relaxed_in": "r²SCAN+rVV10", "starting_structure": "a measured one from the Crystallography Open Database"}, "ground_state": {"method": "r²SCAN+rVV10", "program": "our DFT code", "energy_above_hull_meV_per_atom": 230, "magnetic_order": "none"}, "notes_on_the_results": {"notes": ["What a shell has below the lowest energy that is counted, as in the 2s bands of N, O and F, is left out, so its count can be short. That limit may run through a band here, so the marks and centres of H 1s and N 2p may depend on it.", "The remaining notes are on the crystal's structure and ground state.", "Its volume ends 6% smaller than in the measured structure from which it began. The calculation leaves out thermal and zero-point expansion.", "In our tests on crystals of molecules, so narrow a gap in r²SCAN+rVV10 was typically 25 to 40% narrower than HSE06's, which may itself be too narrow."]}, "run_times": {"this_property": ["Our DFT code, r²SCAN+rVV10 single point with density of states (50 atoms, 84 k-points, 405-point k-mesh for the density of states): 2.1 min on 16 vCPUs (AMD EPYC)."]}}